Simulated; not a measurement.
{"series": "The cleavage of D0a crystals on (0 0 1)", "what_changes": "the crystal", "about": "These values are gathered from the members' own records, and the series may have further members that aren't given here. A pair of members is compared in the methods that have both. The methods disagree on it if two put it in opposite orders, each by more than any stated margin, and it's otherwise too close to tell if one is within that margin. Signs are counted likewise. A percentage is null where the mean size is within the margin. Agreement between methods doesn't show that they're right.", "quantities": [{"quantity": "the lowest relaxed work of separation, in J/m²", "methods_and_checks": ["The work of separation is the energy to part the crystal at a cut, per unit area, and so is the sum of the two new faces' energies. The rigid one moves the two sides apart with no atom relaxed, and the traction is its slope with the opening. r²SCAN relaxed a member in VASP 6.6.1 (a patched build), and any other functional is a single point on its structures, strained to its own lattice but for HSE06 and r²SCAN+rVV10. The main method missed its check against published measurements, most of them taken from abstracts or at second hand: Griffith's toughness was off by 64% (1.3 MPa√m) at the median of 12 measured planes of metallic crystals, and too low in 9, as plastic flow adds to the real one, and the order was right in 60% of the pairs whose measurements differ by over 30%. The plane of lowest toughness was one that is seen to cleave most readily in 36 of 47 crystals."], "members": [{"member": "Cu3Ge", "r2SCAN": 2.06, "PBEsol": 2.29, "RPBE": 1.446, "r2SCAN+rVV10": 2.63}, {"member": "Cu3Sn", "r2SCAN": 1.707, "PBEsol": 1.934, "RPBE": 1.175, "r2SCAN+rVV10": 2.25}, {"member": "Ag3Sn", "r2SCAN": 1.389, "PBEsol": 1.583, "RPBE": 0.894, "r2SCAN+rVV10": 1.884}], "agreement": {"margin": 0.03, "all methods": {"on_each_member's_sign": {"agree": 3, "disagree": 0}, "on_each_pair's_order": {"agree": 3, "disagree": 0}}, "PBEsol against r2SCAN": {"on_each_member's_sign": {"agree": 3, "disagree": 0}, "on_each_pair's_order": {"agree": 3, "disagree": 0}, "mean_difference": 0.217, "mean_absolute_difference_as_percent_of_the_mean_size": 12.6, "mean_absolute_difference_in_changes_between_members_as_percent_of_their_mean_size": 5.4}, "RPBE against r2SCAN": {"on_each_member's_sign": {"agree": 3, "disagree": 0}, "on_each_pair's_order": {"agree": 3, "disagree": 0}, "mean_difference": -0.547, "mean_absolute_difference_as_percent_of_the_mean_size": 31.8, "mean_absolute_difference_in_changes_between_members_as_percent_of_their_mean_size": 17.7}, "r2SCAN+rVV10 against r2SCAN": {"on_each_member's_sign": {"agree": 3, "disagree": 0}, "on_each_pair's_order": {"agree": 3, "disagree": 0}, "mean_difference": 0.536, "mean_absolute_difference_as_percent_of_the_mean_size": 31.2, "mean_absolute_difference_in_changes_between_members_as_percent_of_their_mean_size": 11.2}}}, {"quantity": "the rigid work of separation, in J/m²", "methods_and_checks": ["The work of separation is the energy to part the crystal at a cut, per unit area, and so is the sum of the two new faces' energies. The rigid one moves the two sides apart with no atom relaxed, and the traction is its slope with the opening. r²SCAN relaxed a member in VASP 6.6.1 (a patched build), and any other functional is a single point on its structures, strained to its own lattice but for HSE06 and r²SCAN+rVV10. The main method missed its check against published measurements, most of them taken from abstracts or at second hand: Griffith's toughness was off by 64% (1.3 MPa√m) at the median of 12 measured planes of metallic crystals, and too low in 9, as plastic flow adds to the real one, and the order was right in 60% of the pairs whose measurements differ by over 30%. The plane of lowest toughness was one that is seen to cleave most readily in 36 of 47 crystals."], "members": [{"member": "Cu3Ge", "r2SCAN": 2.14, "PBEsol": 2.37, "RPBE": 1.512, "r2SCAN+rVV10": 2.72}, {"member": "Cu3Sn", "r2SCAN": 1.788, "PBEsol": 2.01, "RPBE": 1.245, "r2SCAN+rVV10": 2.32}, {"member": "Ag3Sn", "r2SCAN": 1.432, "PBEsol": 1.622, "RPBE": 0.923, "r2SCAN+rVV10": 1.922}], "agreement": {"margin": 0.03, "all methods": {"on_each_member's_sign": {"agree": 3, "disagree": 0}, "on_each_pair's_order": {"agree": 3, "disagree": 0}}, "PBEsol against r2SCAN": {"on_each_member's_sign": {"agree": 3, "disagree": 0}, "on_each_pair's_order": {"agree": 3, "disagree": 0}, "mean_difference": 0.214, "mean_absolute_difference_as_percent_of_the_mean_size": 12.0, "mean_absolute_difference_in_changes_between_members_as_percent_of_their_mean_size": 5.6}, "RPBE against r2SCAN": {"on_each_member's_sign": {"agree": 3, "disagree": 0}, "on_each_pair's_order": {"agree": 3, "disagree": 0}, "mean_difference": -0.56, "mean_absolute_difference_as_percent_of_the_mean_size": 31.3, "mean_absolute_difference_in_changes_between_members_as_percent_of_their_mean_size": 16.8}, "r2SCAN+rVV10 against r2SCAN": {"on_each_member's_sign": {"agree": 3, "disagree": 0}, "on_each_pair's_order": {"agree": 3, "disagree": 0}, "mean_difference": 0.534, "mean_absolute_difference_as_percent_of_the_mean_size": 29.9, "mean_absolute_difference_in_changes_between_members_as_percent_of_their_mean_size": 12.7}}}, {"quantity": "the peak of the rigid traction, in GPa", "methods_and_checks": ["The work of separation is the energy to part the crystal at a cut, per unit area, and so is the sum of the two new faces' energies. The rigid one moves the two sides apart with no atom relaxed, and the traction is its slope with the opening. r²SCAN relaxed a member in VASP 6.6.1 (a patched build), and any other functional is a single point on its structures, strained to its own lattice but for HSE06 and r²SCAN+rVV10. The main method missed its check against published measurements, most of them taken from abstracts or at second hand: Griffith's toughness was off by 64% (1.3 MPa√m) at the median of 12 measured planes of metallic crystals, and too low in 9, as plastic flow adds to the real one, and the order was right in 60% of the pairs whose measurements differ by over 30%. The plane of lowest toughness was one that is seen to cleave most readily in 36 of 47 crystals."], "members": [{"member": "Cu3Ge", "r2SCAN": 14.6, "PBEsol": 16.5, "RPBE": 11.9, "r2SCAN+rVV10": 16.1}, {"member": "Cu3Sn", "r2SCAN": 11.8, "PBEsol": 13.2, "RPBE": 9.33, "r2SCAN+rVV10": 13.3}, {"member": "Ag3Sn", "r2SCAN": 8.86, "PBEsol": 10.5, "RPBE": 6.78, "r2SCAN+rVV10": 10.3}], "agreement": {"margin": 0.3, "all methods": {"on_each_member's_sign": {"agree": 3, "disagree": 0}, "on_each_pair's_order": {"agree": 3, "disagree": 0}}, "PBEsol against r2SCAN": {"on_each_member's_sign": {"agree": 3, "disagree": 0}, "on_each_pair's_order": {"agree": 3, "disagree": 0}, "mean_difference": 1.65, "mean_absolute_difference_as_percent_of_the_mean_size": 14.0, "mean_absolute_difference_in_changes_between_members_as_percent_of_their_mean_size": 8.7}, "RPBE against r2SCAN": {"on_each_member's_sign": {"agree": 3, "disagree": 0}, "on_each_pair's_order": {"agree": 3, "disagree": 0}, "mean_difference": -2.42, "mean_absolute_difference_as_percent_of_the_mean_size": 20.6, "mean_absolute_difference_in_changes_between_members_as_percent_of_their_mean_size": 10.8}, "r2SCAN+rVV10 against r2SCAN": {"on_each_member's_sign": {"agree": 3, "disagree": 0}, "on_each_pair's_order": {"agree": 3, "disagree": 0}, "mean_difference": 1.48, "mean_absolute_difference_as_percent_of_the_mean_size": 12.6, "mean_absolute_difference_in_changes_between_members_as_percent_of_their_mean_size": 1.0}}}, {"quantity": "Griffith's toughness at its least, in MPa√m", "methods_and_checks": ["The work of separation is the energy to part the crystal at a cut, per unit area, and so is the sum of the two new faces' energies. The rigid one moves the two sides apart with no atom relaxed, and the traction is its slope with the opening. r²SCAN relaxed a member in VASP 6.6.1 (a patched build), and any other functional is a single point on its structures, strained to its own lattice but for HSE06 and r²SCAN+rVV10. The main method missed its check against published measurements, most of them taken from abstracts or at second hand: Griffith's toughness was off by 64% (1.3 MPa√m) at the median of 12 measured planes of metallic crystals, and too low in 9, as plastic flow adds to the real one, and the order was right in 60% of the pairs whose measurements differ by over 30%. The plane of lowest toughness was one that is seen to cleave most readily in 36 of 47 crystals."], "members": [{"member": "Cu3Ge", "r2SCAN": 0.56}, {"member": "Cu3Sn", "r2SCAN": 0.439}, {"member": "Ag3Sn", "r2SCAN": 0.327}]}]}